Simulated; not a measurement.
{"formula": "Ti2Mo4Al3C3", "space_group": "C2/c", "property": "Bader charges", "method": {"name": "r²SCAN, with Bader's analysis of the density", "program": "our DFT code", "known_error": "In our tests on over 100 crystals, our DFT code's and VASP's mean charges of an element differed by 0.01 e in the median, and by about 0.3 e at most, in perchlorates, where our DFT code's match a calculation with all the electrons."}, "notes": ["A Bader charge is not an oxidation state: in a salt it's usually smaller, and in an alloy it also counts how the atoms share the space.", "Our own script averages the atoms' charges, and gives any maximum of the density on a bond between two like atoms of a non-metal or metalloid to those atoms.", "Electrons between the atoms, as in an electride, count as an atom's unless the density has a maximum there."], "values": {"mean_charges_e": {"Ti": 1.43, "Mo": 0.37, "Al": 0.15, "C": -1.6}, "mean_basin_volumes_Å3": {"Ti": 9.6, "Mo": 16.1, "Al": 15.4, "C": 9.9}}, "structure": {"cell": {"a": 9.036, "b": 5.227, "c": 13.847, "beta": 102.55}, "sites": [["Ti", "8f", 0.0539, 0.0841, 0.9095], ["Mo", "8f", 0.1118, 0.4174, 0.0862], ["Mo", "8f", 0.2211, 0.4164, 0.4138], ["Al", "4e", 0, 0.5671, 0.25], ["Al", "8f", 0.1749, 0.0915, 0.2499], ["C", "4c", 0.25, 0.25, 0], ["C", "8f", 0.0819, 0.2451, 0.5]], "relaxed_in": "r²SCAN", "starting_structure": "a calculated one from the Open Quantum Materials Database"}, "ground_state": {"method": "r²SCAN", "program": "our DFT code", "energy_above_hull_meV_per_atom": 100, "magnetic_order": "none"}, "run_times": {"this_property": ["Our DFT code, r²SCAN single point with Bader charges (24 atoms, 300 k-points): 23 s on 16 vCPUs (AMD EPYC)."]}}